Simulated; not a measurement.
{"formula": "Ba2CaSi4B2O14", "space_group": "I-42m", "property": "relaxed structure and formation energy", "method": {"name": "r²SCAN", "program": "dft", "known_error": "On oxides and halides in our tests, it missed measured formation enthalpies by 0.07 eV per atom and volumes by 1% on average. Its competing phases and elements may have used any of our builds. Put on one zero, their energies agreed within 0.13 meV per atom in nine of ten, but about one magnetic run in fifty ended in another state."}, "notes": ["A learned potential took the relaxation's first steps, and DFT finished it. No distortion of lower symmetry was looked for, except any that an order of spins or orbitals brings, so the crystal may be unstable against one.", "The hull is built from a list of measured and predicted phases of these elements, in the same method. Most of those were relaxed by a learned potential and then loosely by DFT, which in a few left the potential's cell as it was.", "A label such as O1 counts that element's sites, in the structure's order.", "Our list of phases has no other structure of this formula, so none was compared.", "The gap in r²SCAN is typically 20 to 30% too narrow, by our tests."], "structure": {"cell": {"a": 10.947, "c": 10.296}, "sites": [["Ba", "8i", 0.2048, 0.2048, 0.4991], ["Ca", "4e", 0, 0, 0.2553], ["Si", "16j", 0.0146, 0.2987, 0.7636], ["B", "8f", 0.167, 0, 0], ["O", "8i", 0.0937, 0.0937, 0.0664], ["O", "16j", 0.0029, 0.1969, 0.3455], ["O", "16j", 0.0604, 0.2462, 0.9023], ["O", "16j", 0.1107, 0.3765, 0.2116]], "relaxed_in": "r²SCAN", "before_relaxation": {"source": "a measured one from the Crystallography Open Database", "space_group": "I-42m", "cell": {"a": 10.951, "c": 10.304}, "sites": [["Ba", "8i", 0.2051, 0.2051, 0.4988], ["Ca", "4e", 0, 0, 0.2569], ["Si", "16j", 0.0147, 0.2993, 0.7636], ["B", "8f", 0.168, 0, 0], ["O", "8i", 0.0944, 0.0944, 0.0665], ["O", "16j", 0.0027, 0.1978, 0.3454], ["O", "16j", 0.0605, 0.2475, 0.902], ["O", "16j", 0.1106, 0.3767, 0.212]]}}, "values": {"formation_energy_eV_per_atom": -3.127, "energy_above_hull_meV_per_atom": 0, "cohesive_energy_eV_per_atom": 6.47, "band_gap_eV": 5.53, "gap_is_direct": false, "least_direct_gap_eV": 5.57, "density_g_per_cm3": 3.62, "volume_Å3_per_atom": 13.41, "magnetic_order": "none", "dimensions_of_bonding": 3, "is_polar": false, "nearest_neighbours_Å": {"B–O": 1.47, "Si–O": 1.59, "Ca–O": 2.35, "Ba–O": 2.72}, "neighbours": {"Ba": "9 O at 2.72 to 3.20 Å [2 more O at 3.65 Å]", "Ca": "6 O (4 at 2.35 and 2 at 2.43 Å) [CaO₆ trigonal prism; 4 more O at 3.22 Å]", "Si": "4 O (1 at 1.59, 1 at 1.62 and 2 at 1.64 Å) [SiO₄ tetrahedron, angles 106 to 114°]", "B": "4 O (2 at 1.47 and 2 at 1.48 Å)", "O1": "2 B at 1.47 Å (123° apart), 1 Ca at 2.43 Å and 1 Ba at 3.20 Å", "O2": "1 Si at 1.59 Å, 1 Ca at 2.35 Å and 2 Ba at 2.72 and 2.78 Å", "O3": "1 B at 1.48 Å, 1 Si at 1.62 Å (B–O–Si 132°) and 1 Ba at 2.81 Å", "O4": "2 Si at 1.64 Å (147° apart) and 1 Ba at 3.11 Å"}, "shortest_distances_of_other_pairs_Å": {"Si–Si": 3.14, "Ca–Si": 3.28, "Ba–B": 3.52, "Ba–Si": 3.58}, "lowest_mixture_of_other_formulas": [{"formula": "BaSi2B2O8", "space_group": "Pnma", "share_of_atoms": 0.565, "formation_energy_eV_per_atom": -2.998, "structure_is_from": "the Materials Project"}, {"formula": "BaCa2Si3O9", "space_group": "P-1", "share_of_atoms": 0.326, "formation_energy_eV_per_atom": -3.273, "structure_is_from": "the Materials Project"}, {"formula": "BaSiO3", "space_group": "C2/c", "share_of_atoms": 0.109, "formation_energy_eV_per_atom": -3.243, "structure_is_from": "the Materials Project"}], "energy_above_that_mixture_meV_per_atom": -13}, "measured": ["Measured at an unlisted temperature: a = 10.951 Å and c = 10.304 Å (Kampf et al., The Canadian Mineralogist 52, 401, 2014; COD 9017194). The relaxed volume is 0.1% smaller. In the measured cell, the relaxed fractional coordinates put every atom within 0.02 Å of its measured place.", "Measured: volume 13.43 Å³/atom (diffraction)."], "notes_on_the_results": {"notes": ["Through its 9 O, Ba shares edges with 2 Ba, 2 Ca, 2 Si and 2 B, and corners with 1 Ca and 6 Si. Through its 6 O, Ca shares edges with 4 Ba, and corners with 2 Ba, 4 Si and 4 B. Through its 4 O, Si shares an edge with 1 Ba, and corners with 3 Ba, 1 Ca, 2 Si (Si–O–Si 147°) and 1 B. Through its 4 O, B shares edges with 2 Ba, and corners with 2 Ca, 2 Si and 2 B (B–O–B 123°).", "The formation energy is relative to bcc Ba, fcc Ca, diamond Si, α-rhombohedral B and O₂ molecules.", "The relaxed crystal is itself among the listed phases, one from the Materials Project, and the Materials Project or the COD lists a sample in its space group.", "No moments survive from a start with parallel spins.", "The band gap is indirect, from a point near k = (0.59, 0, 0) to Γ. The least direct gap lies at Γ. Here k is in the reciprocal axes of the conventional cell."]}, "run_times": {"relaxation_and_ground_state": ["The learned potential PET-MAD, first guess at the structure, which DFT may not use (46 atoms): 19 s on 4 vCPUs (AMD EPYC).", "r²SCAN single point, 2 runs (46 atoms): 17 s (3×3×3 k-mesh, spin-polarised) and 25 s (4×4×4 k-mesh) on 16 vCPUs (AMD EPYC).", "r²SCAN relaxation (46 atoms, 3×3×3 k-mesh, 4 steps): 13 s on 16 vCPUs (AMD EPYC).", "r²SCAN single point with band energies, 2 runs (46 atoms, 3×3×3 k-mesh): 17 s (bands at 10 k-points) and 38 s (bands at 25 k-points) on 16 vCPUs (AMD EPYC).", "Together these used 31 vCPU-minutes."]}}